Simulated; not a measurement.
{"material": "amorphous Si₀.₈Ti₀.₂O₁.₂₂N₀.₅₂ on 4H-SiC", "family": "amorphous insulators on GaN and silicon carbide", "design": {"channel": "4H-SiC", "host": "Si", "guest": "Ti", "share": 0.2, "nitrogen": 0.3}, "what": "band alignment of amorphous Si₀.₈Ti₀.₂O₁.₂₂N₀.₅₂ on 4H-SiC(0001)", "method": "The line-up is the mean of 10 stacks in r²SCAN, and the insulator's edges are the median of 6 vibrating cells in dielectric-dependent PBE0. All were quenched with the learned potential PET-MAD. The channel's edges are HSE06's, with spin–orbit coupling. The code is our DFT code, but for the channel's lattice and spin–orbit shift and the permittivity, which are VASP's. The interfaces are abrupt, with no interlayer. A stack has a gap if r²SCAN gives it over 0.3 eV at its one k-point. The others are averaged in, and the barriers are unsound if they are the majority. The optical permittivity is from r²SCAN in VASP.", "check_against_measurements": {"summary": "Barriers for holes were compared with 18 photoemission values from three groups, mostly of simple oxides on GaN. A change of insulator within one group's values was 0.63 eV off, against 1.03 eV for predicting no change, but among the metal oxides alone it was hardly better than predicting no change. Barriers for electrons failed the same check (1.6 eV off, no better than no change), and oxynitrides, the interface's own dipole and the other properties are unchecked.", "properties": {"barrier for holes": {"bar": "missed, with an error in a change of 0.63 eV, where 0.5 was allowed and predicting no change gives 1.03", "least_change_taken_as_resolved": "0.65 eV"}}, "failed": {"barrier for electrons": "an error in a change of 1.63 eV, against a bar of 0.50 and 1.60 for predicting no change"}}, "known_limit": "Against 12 measured cases on GaN and SiC, ten of this method's conduction edges were within about 0.8 eV, as often high as low. MgO's was about 3 eV too low, and that of an oxide of Al and Ti 1.5 eV too high. So a change in the barrier for electrons between insulators was no better than predicting none.", "caveats": ["By our own rule, a cell is partly crystallised if its cations' strongest Bragg peak is over half a perfect crystal's. Glassy ones have 0.15 to 0.4 of it, and some lie between.", "The hybrid's gaps of these glasses can miss those of real films by about 2 eV either way. Silica's is 9.9 eV against a measured 8.9 (Afanas'ev and Stesmans, 2000), and MgO's barriers on GaN are 2.3 eV for holes and 0.1 for electrons, against a measured 1.2 and 2.8 (Supardan and colleagues, 2019)."], "against_photoemission": "This very pair wasn't compared. In the check's SiO₂ on 4H-SiC, the insulator's conduction edge over the channel's valence edge is 0.13 eV above one group's measured value, and the barrier for holes is 0.88 eV above one group's measured value. Nitrogen moves the valence edge, and this design may miss by another amount.", "percent_of_stacks_with_a_gap": 90.0, "channel_gap_ev": 3.137, "values": {"electron_barrier_ev": 0.9, "hole_barrier_ev": 1.401, "insulator_gap_ev": 5.438, "density_g_cm3": 2.506, "optical_permittivity": 2.994}, "standard_errors_of_sampling": {"electron_barrier_ev": 0.142, "hole_barrier_ev": 0.138, "insulator_gap_ev": 0.131, "density_g_cm3": 0.023, "optical_permittivity": 0.029}, "partly_crystallised_but_counted_with_the_rest": {"stacks": "0 of 10", "cells_of_the_glass": "0 of 6"}, "definitions": "The barrier for holes is the channel's valence edge less the insulator's, and that for electrons is the insulator's conduction edge less the channel's. By our own rule, the glass's valence edge passes over one filled level for every 20 anions, which in oxides usually puts it 0.2 to 0.7 eV under the highest, and with nitrogen can put it further. Its conduction edge passes over up to as many empty levels that are spread over fewer than ten atoms.", "run_times": ["r²SCAN and HSE06 on the channel's crystal in our DFT code (8 atoms): 8 s on 16 vCPUs (Intel Xeon).", "melt, quench and vibrations of the glass with PET-MAD, 6 runs (123 atoms): 1,747 to 1,955 s each on 4 vCPUs (AMD EPYC).", "r²SCAN relaxation of the glass in our DFT code, 6 runs (123 atoms): 165 to 798 s each on 16 vCPUs (Intel Xeon).", "levels of the glass in our DFT code, once with HSE06 and twice with dielectric-dependent PBE0, 6 runs (123 atoms): 426 to 1,666 s each on 16 vCPUs (Intel Xeon).", "melt and quench of the insulator on the channel with PET-MAD, 10 runs (288 atoms): 859 to 1,303 s each on 16 vCPUs (AMD EPYC, Intel Xeon).", "r²SCAN relaxation of the stack in our DFT code, 10 runs (384 atoms): 230 to 464 s each on 16 vCPUs (Intel Xeon)."]}